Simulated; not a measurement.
{"formula": "Pt12AuIn3", "space_group": "P4/mmm", "property": "Bader charges", "method": {"name": "r²SCAN, with Bader's analysis of the density", "program": "our DFT code", "known_error": "In our tests on over 100 crystals, our DFT code's and VASP's mean charges of an element differed by 0.01 e in the median, and by about 0.3 e at most, in perchlorates, where our DFT code's match a calculation with all the electrons."}, "notes": ["Sites are numbered by element in the order of the structure's list, and are given only where an element's atoms differ by 0.05 e or more.", "A Bader charge is not an oxidation state: in a salt it's usually smaller, and in an alloy it also counts how the atoms share the space.", "Our own script averages the atoms' charges, and gives any maximum of the density on a bond between two like atoms of a non-metal or metalloid to those atoms.", "Electrons between the atoms, as in an electride, count as an atom's unless the density has a maximum there.", "The values leave out spin–orbit coupling."], "values": {"mean_charges_e": {"Pt": -0.3, "Au": 0.06, "In": 1.16}, "charges_of_unlike_sites_e": {"Pt1": -0.06, "Pt2": -0.39, "Pt3": -0.36, "Pt4": -0.21, "Pt5": -0.38}, "mean_basin_volumes_Å3": {"Pt": 17.0, "Au": 15.8, "In": 12.6}}, "structure": {"cell": {"a": 4.007, "c": 16.031}, "sites": [["Pt", "1a", 0, 0, 0], ["Pt", "1b", 0, 0, 0.5], ["Pt", "2g", 0, 0, 0.2498], ["Pt", "4i", 0, 0.5, 0.1249], ["Pt", "4i", 0, 0.5, 0.3745], ["Au", "1c", 0.5, 0.5, 0], ["In", "1d", 0.5, 0.5, 0.5], ["In", "2h", 0.5, 0.5, 0.2486]], "relaxed_in": "r²SCAN", "starting_structure": "a calculated one from the Alexandria database"}, "ground_state": {"method": "r²SCAN", "program": "our DFT code", "energy_above_hull_meV_per_atom": 23, "magnetic_order": "none"}, "run_times": {"this_property": ["Our DFT code, r²SCAN single point with Bader charges (16 atoms, 864 k-points): 33 s on 16 vCPUs (AMD EPYC)."]}}